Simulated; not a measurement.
{"formula": "Ca2NbVO6", "space_group": "P2_1/c", "property": "electronic permittivity and Born charges", "method": {"name": "HSE06 perturbation theory, with the ions held, on the structure from r²SCAN+U (U = 1 eV on V), in its magnetic order and averaged over that order's domains", "program": "dft", "known_error": "In our tests of HSE06 on 15 magnetic insulators, beside four in which it gave no value or didn't finish, the electronic permittivity was typically 6% from the measured one, and no crystal's mean error was much over 10%, except in two compounds of Eu, whose values were 20 and 51% too high."}, "notes": ["The indices and the reflectance, at normal incidence, hold well below the gap and above the vibrations, and the polarisability is by Clausius and Mossotti's relation. A single permittivity is a mean over directions, and the single index and the reflectance follow from the mean electronic permittivity. The principal indices are listed lowest first, and the birefringence is their spread.", "Tensors have x along a and y in the plane of a and b, and a Born tensor is that of the atom at its site's listed position, with a row for each direction of the field. An element's sites are numbered in the structure's order.", "The structure's stability wasn't tested in HSE06.", "The remaining notes are on the crystal's structure and ground state.", "In our tests on oxides, the gap in r²SCAN with a U missed measured ones by 0.5 eV on average, and was about as often too wide as too narrow.", "r²SCAN+U can choose the wrong magnetic order, or give one to a crystal that really has none."], "caution": "Some of these results are doubtful; see the notes after them.", "values": {"electronic_permittivity": 4.79, "refractive_index": 2.19, "principal_refractive_indices": [2.169, 2.196, 2.201], "birefringence": 0.032, "reflectance_below_the_gap": 0.139, "electronic_polarisability_Å3_per_formula_unit": 15.5, "electronic_permittivity_tensor": [[4.71, 0, 0.03], [0, 4.84, 0], [0.03, 0, 4.81]], "born_charges_e": [{"site": "Ca", "mean": 2.45, "tensor": [[2.47, -0.06, 0.06], [-0.23, 2.47, -0.01], [-0.05, -0.05, 2.42]]}, {"site": "Nb", "mean": 7.21, "tensor": [[7.13, -0.46, 0.7], [0.39, 7.26, 0], [-0.59, 0.1, 7.24]]}, {"site": "V", "mean": 4.11, "tensor": [[3.69, -0.75, -0.29], [-0.28, 4.17, 0.17], [0.42, -0.14, 4.47]]}, {"site": "O1", "mean": -2.74, "tensor": [[-1.84, 0.04, 0.19], [-0.09, -1.7, -0.1], [0.39, -0.06, -4.69]]}, {"site": "O2", "mean": -2.63, "tensor": [[-2.74, 1.39, -0.28], [1.23, -3.41, 0.37], [-0.1, 0.25, -1.75]]}, {"site": "O3", "mean": -2.73, "tensor": [[-3.3, -1.4, -0.18], [-1.5, -3.07, -0.06], [-0.15, 0.03, -1.83]]}]}, "structure": {"cell": {"a": 5.44, "b": 5.563, "c": 9.417, "beta": 125.25}, "sites": [["Ca", "4e", 0.2631, 0.048, 0.751], ["Nb", "2a", 0, 0, 0], ["V", "2d", 0.5, 0, 0.5], ["O", "4e", 0.1634, 0.0255, 0.2507], ["O", "4e", 0.2477, 0.7129, 0.0479], ["O", "4e", 0.3393, 0.2073, 0.0446]], "relaxed_in": "r²SCAN+U (U = 1 eV on V)", "starting_structure": "a calculated one from the Alexandria database"}, "ground_state": {"method": "r²SCAN+U", "program": "dft", "energy_above_hull_meV_per_atom": 0, "magnetic_order": "antiferromagnetic"}, "notes_on_the_results": {"notes": ["Where the gap without exact exchange is narrow or closed, as it is here, HSE06's electronic permittivity can be far off."]}, "run_times": {"this_property": ["HSE06 single point (40 atoms, 16 k-points, spin-polarised): 96 min on 16 vCPUs (AMD EPYC).", "HSE06 DFPT permittivity and Born charges with their ground state (40 atoms, 16 k-points, further k-points of its own for the field's response, spin-polarised): 37 min on 32 vCPUs (Intel Xeon).", "Together these used 45 vCPU-hours."]}}